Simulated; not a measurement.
{"formula": "Mg4PdZn3", "space_group": "P4/mmm", "property": "electric field gradients and quadrupole couplings", "method": {"name": "r²SCAN", "program": "our DFT code", "known_error": "In our tests on 74 crystals, 83 quadrupole couplings of various elements lay typically 10% from the measured ones, and within 25% four times in five, though small ones can be far off."}, "notes": ["The gradients are for atoms at rest. Vzz is the tensor's principal value of largest size. A coupling is the size of eQVzz/h, for the isotope's tabulated quadrupole moment Q (Stone, IAEA, INDC(NDS)-0833, 2021). A site's number counts its element's sites in the structure's order.", "The gradient at Pd is what is left of large parts that cancel. In our repeats of gradients over 0.3 × 10²¹ V/m² that passed our other checks, our DFT code's and VASP's sizes differed by over a quarter at 3 of 36 sites of Pd and 12 of 55 of Pt."], "caution": "Some of these results are doubtful; see the notes after them.", "structure": {"cell": {"a": 3.215, "c": 13.073}, "sites": [["Mg", "2g", 0, 0, 0.1156], ["Mg", "2g", 0, 0, 0.3713], ["Pd", "1c", 0.5, 0.5, 0], ["Zn", "1d", 0.5, 0.5, 0.5], ["Zn", "2h", 0.5, 0.5, 0.2419]], "relaxed_in": "r²SCAN", "starting_structure": "a calculated one from the Alexandria database"}, "values": {"sites": {"Mg1": {"Vzz_1e21_V_per_m2": 0.16, "asymmetry": 0.0, "isotope": "25Mg", "quadrupole_coupling_size_MHz": 0.791, "highest_NQR_line_MHz": 0.237}, "Mg2": {"Vzz_1e21_V_per_m2": -0.05, "asymmetry": 0.0, "isotope": "25Mg", "quadrupole_coupling_size_MHz": 0.232, "highest_NQR_line_MHz": 0.07}, "Pd": {"Vzz_1e21_V_per_m2": 1.62, "asymmetry": 0.0, "isotope": "105Pd", "quadrupole_coupling_size_MHz": 25.9, "highest_NQR_line_MHz": 7.76}, "Zn1": {"Vzz_1e21_V_per_m2": -0.4, "asymmetry": 0.0, "Vzz_axis": "along c", "isotope": "67Zn", "quadrupole_coupling_size_MHz": 1.19, "highest_NQR_line_MHz": 0.358}, "Zn2": {"Vzz_1e21_V_per_m2": -0.11, "asymmetry": 0.0, "Vzz_axis": "along c", "isotope": "67Zn", "quadrupole_coupling_size_MHz": 0.333, "highest_NQR_line_MHz": 0.1}}}, "ground_state": {"method": "r²SCAN", "program": "our DFT code", "energy_above_hull_meV_per_atom": 56, "magnetic_order": "none"}, "notes_on_the_results": {"notes": ["At Zn2, a coarser mesh of k-points changes the gradient by 32%.", "At Mg1, Mg2 and Pd, a coarser mesh of k-points may change the gradient by up to a quarter, or by 0.04 × 10²¹ V/m² where it is small."]}, "run_times": {"this_property": ["Our DFT code, r²SCAN single point with electric field gradients (8 atoms, 2,888 k-points): 12 s on 16 vCPUs (AMD EPYC).", "Our DFT code, r²SCAN single point with electric field gradients (8 atoms, 1,350 k-points): 24 s on 4 vCPUs (AMD EPYC).", "Together these used 4.8 vCPU-minutes."]}}